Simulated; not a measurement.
{"formula": "AgBiSeF2", "space_group": "Cmcm", "property": "band gap", "method": {"name": "HSE06, without phonons or spin–orbit coupling, but for the values that name the coupling", "program": "dft", "known_error": "In our tests on 56 compounds of Tl, Pb or Bi, HSE06 without spin–orbit coupling missed the measured gap by 0.5 eV on average, and was usually too wide."}, "notes": ["HSE06's band edges were sought on its k-mesh, at points where the ground state's bands lie at or near their edges, and where its own levels pointed to a narrower gap. So a place that symmetry doesn't fix is usually taken from those bands, and is only rough.", "The change that spin–orbit coupling makes to the gap is from HSE06 made self-consistent with it.", "In our tests on 16 gaps under 4 eV, HSE06 with the coupling was 0.2 eV narrower than measured on average, and it can be 1 eV narrower in an ionic crystal.", "Coordinates of k are in the reciprocal axes of the conventional cell."], "structure": {"cell": {"a": 3.932, "b": 15.316, "c": 7.216}, "sites": [["Ag", "4a", 0, 0, 0], ["Bi", "4c", 0, 0.2597, 0.25], ["Se", "4c", 0, 0.8921, 0.25], ["F", "8f", 0, 0.3001, 0.5636]], "relaxed_in": "r²SCAN", "starting_structure": "a calculated one from the Open Quantum Materials Database"}, "values": {"band_gap_eV": 2.65, "gap_type": "indirect", "valence_top_at": "Γ", "conduction_bottom_at": "zone-boundary point k = (0, 1, 0)", "least_direct_gap_eV": 2.99, "least_direct_gap_at": "near k = (0, 0.82, 0)", "band_gap_with_spin_orbit_eV": 2.39, "least_direct_gap_with_spin_orbit_eV": 2.74}, "ground_state": {"method": "r²SCAN", "program": "dft", "energy_above_hull_meV_per_atom": 104, "band_gap_eV": 2.12, "band_gap_with_spin_orbit_eV": 1.9, "magnetic_order": "none"}, "run_times": {"this_property": ["HSE06 single point with band energies, 2 runs (10 atoms): 8 s (36 k-points, bands at 1 k-point) and 18 s (48 k-points, bands at 2 k-points) on 16 vCPUs (AMD EPYC).", "HSE06+SOC single point with band energies (10 atoms, 36 k-points, bands at 1 k-point): 85 s on 16 vCPUs (AMD EPYC).", "Together these used 30 vCPU-minutes."]}}